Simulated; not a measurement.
{"formula": "Cs2NaGaF6", "space_group": "R-3m", "property": "lattice thermal conductivity", "of": {"temperature_K": 600}, "method": {"name": "the phonons' Boltzmann equation with three-phonon, four-phonon and isotope scattering, and wave-like tunnelling between branches, on forces from r²SCAN", "program": "The DFT code, phono3py 4.13 and FourPhonon 1.3, with our own scripts for the force constants", "known_error": "In our tests near 300 K, some in PBEsol, crystals that were too anharmonic for this method or had imaginary modes came out at 0.3 to 4 times the measured value."}, "notes": ["The crystal is taken as perfectly ordered, and any mixing of its elements on one kind of site, as in a solid solution, would usually lower the conductivity, and greatly if their masses differ widely.", "An element's sites are numbered in the order in which the structure lists them.", "Wavevectors q are in the reciprocal axes of the conventional cell.", "The remaining notes are on the crystal's structure and ground state.", "The gap of a halide in r²SCAN is typically 25 to 35% too narrow, by our tests."], "caution": "Some of these results are doubtful; see the notes after them.", "values": {"conductivity_W_per_m_K": null}, "structure": {"cell": {"a": 6.227, "c": 30.17}, "sites": [["Cs", "6c", 0, 0, 0.1278], ["Cs", "6c", 0, 0, 0.2818], ["Na", "6c", 0, 0, 0.403], ["Ga", "3a", 0, 0, 0], ["Ga", "3b", 0, 0, 0.5], ["F", "18h", 0.1411, 0.8589, 0.4621], ["F", "18h", 0.1458, 0.8542, 0.036]], "relaxed_in": "r²SCAN", "starting_structure": "a calculated one from the Materials Project"}, "ground_state": {"method": "r²SCAN", "program": "dft", "energy_above_hull_meV_per_atom": 0, "magnetic_order": "none"}, "notes_on_the_results": {"notes": ["The conductivity isn't settled, since in displacements as large as thermal motion's at 600 K the cubic forces are 34.9% of the harmonic ones, and we trust force constants of the lattice at rest only up to 30%. The fitted force constants give no imaginary phonon.", "Its phonons' widths are on average 13.7% of their frequencies, where we trust this perturbation theory only up to 8%. Without four-phonon scattering, whose calculated rates are unsure once they are so high, the mean width would be 6.2%. The solution itself came to 0.74 W/(m K), as a mean over directions. That and the figures below may be far off, and count as no values. In our tests, crystals that were too anharmonic mostly came out at 0.4 to 0.9 times their measured conductivities, but CuI at 4 times. The force constants were fitted to the forces in 70 randomly displaced supercells, with Born charges found by perturbation theory with r²SCAN.", "By direction, the solution came to 0.75 W/(m K) in the plane of a and b, and 0.71 along c.", "The heat capacity is 2.38 MJ/(m³ K). In displacements as large as classical thermal motion's, the cubic forces are 35% of the harmonic ones. The strongest bonds set that figure, which says little of a loosely held atom. Over all the modes, most of which carry little heat, the phonons' widths are on average 13.7% of their frequencies, and would be 6.2% without four-phonon scattering. Four-phonon collisions make 19% of the scattering of those that carry the heat.", "Half of the heat is carried by phonons below 35 cm⁻¹, and nine tenths below 81, in a spectrum that reaches 520 and whose widest gap runs from 390 to 452. Half is carried by free paths of over 7.9 nm, in modes that hold 0.56% of the heat capacity. Half is carried by phonons that are faster than 1.9 km/s, and half by those that live longer than 4.0 ps. These medians follow whichever modes still carry the heat, so more scattering can raise them.", "By frequency, in steps of 50 cm⁻¹ from zero, the shares of the heat are 77, 15, 1, 0, 0 and 3%, with 3% above 300. By branch, counted from the lowest at each wavevector, the first 6 carry 22, 27, 27, 4, 3 and 1%, and the other 54 together 16%.", "These are the 8 modes with the largest shares of the heat on this mesh of 441 wavevectors, each with its number of equivalent wavevectors, its frequency, speed and lifetime, and their joint share: branch 3 at q = (1/7, 0, 0), ×6, 33 cm⁻¹, 3.5 km/s, 5.8 ps, 5.9%; branch 3 at q = (0, 1/7, 1/3), ×6, 36 cm⁻¹, 3.5 km/s, 4.8 ps, 4.2%; branch 3 at q = (1/7, 0, 1/3), ×6, 34 cm⁻¹, 3.3 km/s, 5.3 ps, 4.1%; branch 3 at q = (0, 0, 1/3), ×2, 14 cm⁻¹, 3.9 km/s, 28 ps, 3.9%; branch 2 at q = (1/7, 0, 1/3), ×6, 20 cm⁻¹, 2.1 km/s, 8.4 ps, 2.6%; branch 2 at q = (0, 1/7, 1/3), ×6, 19 cm⁻¹, 2.0 km/s, 8.4 ps, 2.3%; branch 1 at q = (1/7, 0, 1/3), ×6, 20 cm⁻¹, 2.1 km/s, 7.2 ps, 2.2%; branch 2 at q = (1/7, 0, 0), ×6, 18 cm⁻¹, 2.0 km/s, 6.2 ps, 2.1%. The modes nearest Γ also stand for the longer waves that the mesh misses, so their shares, and those of the lowest frequencies, depend on the mesh. The four-phonon rates are sampled at random, so the lifetime and share of a mode that is scattered mostly that way can be far off.", "It would be 18% higher without four-phonon scattering, the same with one isotope of each element, and the same by relaxation times, which treat every collision as resisting the flow. Tunnelling between modes gives 40% of it, or 0.30 W/(m K), which is left out of the shares of the heat above. Our own correction for the longest sound waves, which phono3py's mesh samples poorly, gives 7% of the conductivity. In grains of 100 nm, whose walls scatter every phonon, it is 0.69 W/(m K), or 93% as much. That includes 0.30 W/(m K) of tunnelling, which was calculated again with the walls' scattering added to the modes' widths. Of the heat in those grains, tunnelling aside, half is carried below 36 cm⁻¹ and nine tenths below 87, and the lowest three branches carry 74%. With tunnelling, the conductivity within such a grain is 0.71 W/(m K) along a, 0.71 along b and 0.65 along c. Tunnelling isn't calculated again for the mean values without four-phonon scattering and with one isotope of each element, but is held at 0.30 W/(m K).", "By the fitted force constants, the lowest optical mode at Γ is 55 cm⁻¹, moving the atoms mostly perpendicular to c, with 70% of its kinetic energy on Cs (37% on Cs1 and 33% on Cs2), 16% on F and 12% on Ga; and the lowest mode of the waves that double the cell, at q = (0, 0, 3/2), is 32 cm⁻¹, moving the atoms mostly perpendicular to c, with 66% of its kinetic energy on Cs (53% on Cs1 and 13% on Cs2), 20% on F (18% on F1) and 12% on Ga (12% on Ga2). Under 40 cm⁻¹ the fit can be off by tens of cm⁻¹, and can hide a weak instability. A mode can be low because its atoms are heavy, so these shares needn't show which atom is held most loosely.", "At 600 K its phonons are strongly damped. Heat then also shifts their frequencies, which is left out, and can change the value by a third or more.", "A separate calculation of its harmonic spectrum, by frozen waves, found no imaginary mode at its own wavevectors."]}, "run_times": {"this_property": ["Drawing of randomly displaced supercells: 3 s on 4 vCPUs (AMD EPYC).", "r²SCAN single point, 33 runs: from 8 s (60 atoms, 2 k-points) to 75 s (100 atoms, 4 k-points) on 4 vCPUs, summing to 19 min.", "r²SCAN single point, 41 runs: from 8 s (80 atoms, 4 k-points) to 24 s (100 atoms, 4 k-points) on 16 vCPUs, summing to 8.8 min.", "r²SCAN DFPT permittivity and Born charges with their ground state (20 atoms, 32 k-points, further k-points of its own for the field's response): 30 s on 4 vCPUs (Intel Xeon 6975P-C).", "phono3py and FourPhonon, phonon Boltzmann transport with three-phonon scattering and randomly sampled four-phonon processes, after a fit of force constants to given forces (20 atoms, 441 three-phonon q-points): 7.6 min on 16 vCPUs (AMD EPYC).", "Together these used 5.7 vCPU-hours."]}}